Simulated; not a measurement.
{"formula": "Sr2SnS5", "space_group": "P2_12_12", "property": "orbital make-up of the electronic states", "method": {"name": "r²SCAN, with Löwdin's projections of the states", "program": "our DFT code", "known_error": "In our tests on 61 crystals, our DFT code and VASP agreed within 0.05 eV on a centre and 1 point on a share nine times in ten, but another choice of orbitals often changes a share by 10 to 60% of itself, and typically moves a centre by 0.1 eV, or by 0.3 for an early metal's d and 0.7 for a metal's p."}, "notes": ["Our DFT code projects the states on free atoms' orbitals, made orthogonal by Löwdin's method, and our own script averages over energy, so counts and shares are approximate.", "A shell's centre is the mean energy of the middle 80% of its filled states, over all its element's atoms, and its marks are the means around their 10% and 90% points. Its count includes its share of the bonds, so a formally empty shell has one too.", "Energies are from the valence-band top, and states are counted down to −17 eV. A shell may have gaps between its marks, so its centre is a mean and needn't be a level. Weight in a distant band can pull a mark far out, and the centre too.", "The shares of the highest filled and the lowest empty state are means over any states that are degenerate with them. Those within 0.3 eV can differ, since a flatter band nearby can outweigh that state.", "The rest of the states lies in shells that aren't named, such as most elements' outer s, or in no orbital, as between the atoms. Most metals' empty p shells aren't projected on, so their neighbours' counts and shares take in part of that weight.", "The empty d shell of Sr is projected on for the shares, and not for the counts.", "The d shell of Sr is wide enough to take in part of the neighbours' states, so its weight in the filled states can be too high.", "These states are calculated without spin–orbit coupling, which would split Sn 5p.", "The remaining notes are on the crystal's structure and ground state.", "The gap in r²SCAN is typically 20 to 30% too narrow, by our tests."], "values": {"filled_shells": {"Sn 5s": {"electrons_per_atom": 1.2, "centre_eV": -7.75, "lower_mark_eV": -12.8, "upper_mark_eV": -5.3}, "Sn 5p": {"electrons_per_atom": 1.9, "centre_eV": null, "lower_mark_eV": null, "upper_mark_eV": -2.2}, "S 3p": {"electrons_per_atom": 4.9, "centre_eV": -2.04, "lower_mark_eV": -5.1, "upper_mark_eV": -0.6}}, "shares_within_0.3_eV_of_the_valence_band_top_percent": {"S 3p": 86, "Sr 4d": 11, "the rest": 2}, "shares_within_0.3_eV_of_the_conduction_band_bottom_percent": {"S 3p": 46, "Sn 5s": 30, "Sr 4d": 6, "Sn 5p": 4, "the rest": 13}, "shares_of_the_highest_filled_state_percent": {"S 3p": 87, "Sr 4d": 10, "Sn 5s": 1, "the rest": 2}, "shares_of_the_lowest_empty_state_percent": {"S 3p": 43, "Sn 5s": 31, "Sr 4d": 6, "Sn 5p": 4, "the rest": 16}}, "structure": {"cell": {"a": 11.767, "b": 15.806, "c": 4.102}, "sites": [["Sr", "4c", 0.1228, 0.1785, 0.4896], ["Sr", "4c", 0.2479, 0.9291, 0.4761], ["Sn", "4c", 0.0631, 0.631, 0.9465], ["S", "2a", 0, 0, 0.2641], ["S", "2b", 0, 0.5, 0.6031], ["S", "4c", 0.0511, 0.8965, 0.9868], ["S", "4c", 0.1135, 0.7269, 0.494], ["S", "4c", 0.1346, 0.3219, 0.0161], ["S", "4c", 0.2498, 0.0689, 0.9694]], "relaxed_in": "r²SCAN", "starting_structure": "a calculated one from the Materials Project"}, "ground_state": {"method": "r²SCAN", "program": "our DFT code", "energy_above_hull_meV_per_atom": 10, "magnetic_order": "none"}, "notes_on_the_results": {"notes": ["Part of Sn 5p lies far down, among the s bands, which pull its lower mark down to −12.0 eV, and can pull its centre too, which comes out at −5.59 eV, so neither is given as a value.", "The remaining notes are on the crystal's structure and ground state.", "The crystal lies 10 meV per atom above another structure of this formula, one built by analogy with a form of Sr₂SnSe₅, in space group P2_12_12 too but with its atoms arranged differently."]}, "run_times": {"this_property": ["Our DFT code, r²SCAN single point with density of states, 2 runs (32 atoms, 54 k-points, 280-point k-mesh for the density of states): 3.1 to 3.6 min each on 16 vCPUs (AMD EPYC).", "Of these, the runs added for the analysis of the shells (methods run: r²SCAN) used 58 vCPU-minutes.", "Of these, the runs added for the analysis of the band edges (methods run: r²SCAN) used 50 vCPU-minutes.", "A calculation may also rest on runs that weren't added for it."]}}